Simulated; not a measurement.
{"formula": "Mg6Ga12Sn", "space_group": "R-3", "property": "Mössbauer parameters", "of": {"nucleus": "119Sn"}, "method": {"name": "r²SCAN", "program": "dft", "known_error": "In our tests its isomer shifts missed 27 measured ones by 0.12 mm/s on average, and its splittings were typically a quarter off, and too large for tin(II)."}, "notes": ["The parameters are for atoms at rest. Velocities are for the γ ray of 23.87 keV. The splitting has the sign of eQVzz, for the excited level's tabulated quadrupole moment Q of −132 mb (Stone, IAEA, INDC(NDS)-0833, 2021).", "The isomer shift is against CaSnO₃ or SnO₂, from the density at the nucleus by a straight line that is fitted to the measured shifts of 27 sites. How well it ranks similar crystals hasn't been tested.", "Spin–orbit coupling is left out, which can move the gradients at and beside Sn. In our tests it moved some heavy elements' by next to nothing, and Bi's in Bi₂Se₃ by over half.", "The remaining notes are on the crystal's structure and ground state.", "r²SCAN puts grey tin, the reference for Sn, about 0.1 eV per atom too far below white tin, the metal (against the real difference in Mehl et al., arXiv:2010.07168). So a metal's formation energy can be about 0.1 eV too high for each Sn atom, as our fit to measured intermetallics also finds, with a wide scatter. That changes its energy above the hull only where elemental Sn is a competing phase."], "structure": {"cell": {"a": 11.603, "c": 9.668}, "sites": [["Mg", "18f", 0.0359, 0.46, 0.7718], ["Ga", "18f", 0.0543, 0.1555, 0.3774], ["Ga", "18f", 0.0662, 0.2226, 0.8033], ["Sn", "3a", 0, 0, 0]], "relaxed_in": "r²SCAN", "starting_structure": "a calculated one from the Alexandria database"}, "values": {"sites": {"Sn": {"isomer_shift_mm_per_s": 2.39, "quadrupole_splitting_mm_per_s": 0.23, "Vzz_1e21_V_per_m2": -2.72, "asymmetry": 0, "Vzz_axis": "along c"}}}, "ground_state": {"method": "r²SCAN", "program": "dft", "energy_above_hull_meV_per_atom": 132, "magnetic_order": "none"}, "notes_on_the_results": {"notes": ["At Sn, a coarser mesh of k-points changes the quadrupole splitting by 0.03 mm/s.", "By Löwdin's projections, Sn's valence shell holds 1.50 s and 2.66 p electrons, of which the p orbital along the axis of Vzz holds 0.81 electrons, and the two across it 0.93 each on average. These counts move charge from anions to cations, so they compare only between sites with like neighbours, and to about 0.03 electron. In our tests an imbalance of under 0.2 electron followed the gradient poorly. In a few test crystals an s electron was worth about +3.6 mm/s of shift, and a p electron −0.4."]}, "run_times": {"this_property": ["r²SCAN single point with electric field gradients, 2 runs (19 atoms): 18 s (540 k-points) and 22 s (275 k-points) on 16 vCPUs.", "r²SCAN single point (19 atoms, 275 k-points): 15 s on 16 vCPUs (AMD EPYC).", "Together these used 15 vCPU-minutes."]}}